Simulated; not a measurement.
{"formula": "Pd4Au2Zn3", "space_group": "C2/m", "property": "plasma frequency and Fermi velocity", "method": {"name": "r²SCAN", "program": "The DFT code and BoltzTraP2 26.3.1", "known_error": "In our tests on 28 metals, its plasma frequencies missed the measured ones by 13% in the median and were mostly too high, most of all in the magnets Fe and FeSn, at 1.7 and 2.6 times the measured."}, "notes": ["BoltzTraP2 interpolated the bands from 3036 irreducible k-points. The sums over the Fermi surface are at 300 K, without spin–orbit coupling. The plasma frequency is Drude's, unscreened. All electrons are taken to have one mean free path λ, which isn't calculated. Correlations that make electrons heavier are left out."], "values": {"plasma_frequency_eV": 6.67, "rms_fermi_velocity_1e5_m_per_s": 8.97, "resistivity_times_mean_free_path_1e-16_ohm_m2": 10.3, "lowest_plasma_frequency_eV": 6.36, "highest_plasma_frequency_eV": 6.94, "resistivity_times_mean_free_path_along_best_axis_1e-16_ohm_m2": 9.48, "resistivity_times_mean_free_path_along_worst_axis_1e-16_ohm_m2": 11.6}, "structure": {"cell": {"a": 13.568, "b": 2.888, "c": 9.507, "beta": 133.92}, "sites": [["Pd", "4i", 0.0332, 0, 0.3867], ["Pd", "4i", 0.3525, 0, 0.0237], ["Au", "4i", 0.3236, 0, 0.6831], ["Zn", "2a", 0, 0, 0], ["Zn", "4i", 0.3353, 0, 0.2905]], "relaxed_in": "r²SCAN", "starting_structure": "a calculated one from the Alexandria database"}, "ground_state": {"method": "r²SCAN", "program": "dft", "energy_above_hull_meV_per_atom": 60, "magnetic_order": "none"}, "notes_on_the_results": {"notes": ["The plasma frequency is 6.94 eV at 8° from the normal to the ab plane, 6.70 along b and 6.36 at 8° from a, with a root mean square of 6.67. On their own k-mesh, these sums have 0.32 states per eV and atom at the Fermi level.", "The resistivity times λ is 9.48 × 10⁻¹⁶ Ω m² along b, 10.2 at 4° from the normal to the ab plane and 11.6 at 4° from a, with a harmonic mean of 10.3."]}, "run_times": {"this_property": ["r²SCAN single point with band energies, 9 runs (9 atoms, 324 k-points): from 12 s (bands at 157 k-points) to 27 s (bands at 1,012 k-points) on 16 vCPUs (AMD EPYC), summing to 2.9 min.", "BoltzTraP2, band interpolation and Boltzmann transport, 4 runs (9 atoms, 7 bands): from 11 s (157 irreducible k-points) to 48 s (3,036 irreducible k-points) on 4 vCPUs (Intel Xeon), summing to 88 s.", "Together these used 53 vCPU-minutes."]}}